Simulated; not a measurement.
{"formula": "MnIr", "space_group": "P4/mmm", "property": "orbital make-up of the electronic states", "method": {"name": "r²SCAN, with Löwdin's projections of the states", "program": "our DFT code", "known_error": "In our tests on 61 crystals, our DFT code and VASP agreed within 0.05 eV on a centre and 1 point on a share nine times in ten, but another choice of orbitals often changes a share by 10 to 60% of itself, and typically moves a centre by 0.1 eV, or by 0.3 for an early metal's d and 0.7 for a metal's p."}, "notes": ["Our DFT code projects the states on free atoms' orbitals, made orthogonal by Löwdin's method, and our own script averages over energy, so counts and shares are approximate.", "A shell's centre is the mean energy of the middle 80% of its filled states, over all its element's atoms, and its marks are the means around their 10% and 90% points. Its count includes its share of the bonds, so a formally empty shell has one too.", "Energies are from the Fermi level, and states are counted down to −12 eV. A shell may have gaps between its marks, so its centre is a mean and needn't be a level. Weight in a distant band can pull a mark far out, and the centre too.", "Densities of states are of both spins, and are converged to about 5%, except beside narrow peaks and in dips. Those at the Fermi level are averaged over about 0.1 eV, so beside a steep edge they take in its tail.", "The rest of the states lies in shells that aren't named, such as most elements' outer s, or in no orbital, as between the atoms. Most metals' empty p shells aren't projected on, so their neighbours' counts and shares take in part of that weight.", "These states are calculated without spin–orbit coupling, which would split Ir 5d.", "The remaining notes are on the crystal's structure and ground state.", "r²SCAN can give a metal moments that are too large, or that the real one lacks, and can choose the wrong order.", "r²SCAN's large moments on Mn made several metals' volumes over 5% too large in our tests."], "structure": {"cell": {"a": 2.739, "c": 3.613}, "sites": [["Mn", "1a", 0, 0, 0], ["Ir", "1d", 0.5, 0.5, 0.5]], "relaxed_in": "r²SCAN", "starting_structure": "a measured one from the Crystallography Open Database"}, "values": {"filled_shells": {"Mn 3d": {"electrons_per_atom": 5.6, "centre_eV": -3.14, "lower_mark_eV": -5.4, "upper_mark_eV": -1.2}, "Ir 5d": {"electrons_per_atom": 8.0, "centre_eV": -3.42, "lower_mark_eV": -5.7, "upper_mark_eV": -1.1}}, "states_at_the_fermi_level_per_eV_per_atom": 0.47, "mean_states_per_eV_per_atom_in_ranges_from_the_fermi_level": {"−1.5 to 0 eV": 0.82, "−0.3 to 0 eV": 0.46, "0 to 0.3 eV": 0.56, "0 to 1.5 eV": 0.61}, "shares_at_the_fermi_level_percent": {"Ir 5d": 61, "Mn 3d": 28, "the rest": 11}, "states_at_the_fermi_level_per_eV_per_atom_of_its_element": {"Mn 3d": 0.26, "Ir 5d": 0.57}}, "ground_state": {"method": "r²SCAN", "program": "our DFT code", "energy_above_hull_meV_per_atom": 0, "magnetic_order": "antiferromagnetic"}, "notes_on_the_results": {"notes": ["Within 1.5 eV of the Fermi level the density of states, per eV and atom and averaged over about 0.1 eV, is highest (1.35) at the upper end of that range. Within 1.5 eV of the Fermi level it is lowest (0.19) at +0.85 eV."]}, "run_times": {"this_property": ["Our DFT code, r²SCAN single point with density of states (4 atoms, 810 k-points, 5,202-point k-mesh for the density of states, spin-polarised): 10 s on 4 vCPUs (AMD EPYC)."]}}